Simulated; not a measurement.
{"formula": "SrZnP", "space_group": "Pnma", "property": "Bader charges", "method": {"name": "r²SCAN, with Bader's analysis of the density", "program": "our DFT code", "known_error": "In our tests on over 100 crystals, our DFT code's and VASP's mean charges of an element differed by 0.01 e in the median, and by about 0.3 e at most, in perchlorates, where our DFT code's match a calculation with all the electrons."}, "notes": ["A Bader charge is not an oxidation state: in a salt it's usually smaller, and in an alloy it also counts how the atoms share the space.", "Our own script averages the atoms' charges, and gives any maximum of the density on a bond between two like atoms of a non-metal or metalloid to those atoms.", "Electrons between the atoms, as in an electride, count as an atom's unless the density has a maximum there."], "structure": {"cell": {"a": 7.298, "b": 4.432, "c": 9.056}, "sites": [["Sr", "4c", 0.1364, 0.25, 0.149], ["Zn", "4c", 0.48, 0.25, 0.9044], ["P", "4c", 0.1611, 0.25, 0.8173]], "relaxed_in": "r²SCAN", "starting_structure": "a calculated one from the Alexandria database"}, "values": {"mean_charges_e": {"Sr": 1.43, "Zn": 0.08, "P": -1.5}, "mean_basin_volumes_Å3": {"Sr": 19.4, "Zn": 21.2, "P": 32.7}}, "ground_state": {"method": "r²SCAN", "program": "our DFT code", "energy_above_hull_meV_per_atom": 124, "magnetic_order": "none"}, "run_times": {"this_property": ["Our DFT code, r²SCAN single point with Bader charges (12 atoms, 320 k-points): 16 s on 16 vCPUs (Intel Xeon)."]}}